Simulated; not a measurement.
{"formula": "C13H14Cl2N2Zn", "space_group": "P2_1/m", "property": "electric field gradients and quadrupole couplings", "method": {"name": "r²SCAN+rVV10", "program": "dft", "known_error": "In our tests on 74 crystals, 83 quadrupole couplings of various elements lay typically 10% from the measured ones, and within 25% four times in five, though small ones can be far off."}, "notes": ["The gradients are for atoms at rest. Vzz is the tensor's principal value of largest size. A coupling is the size of eQVzz/h, for the isotope's tabulated quadrupole moment Q (Stone, IAEA, INDC(NDS)-0833, 2021). A site's number counts its element's sites in the structure's order.", "Our tests had no ²H, and no ¹⁴N in a molecule. Where water or a CH₃, NH₃ or NH₄ group turns, a measured coupling is an average, and can be far smaller.", "The remaining notes are on the crystal's structure and ground state.", "The gap in r²SCAN+rVV10 is typically 20 to 30% too narrow, by our tests."], "caution": "Some of these results are doubtful; see the notes after them.", "structure": {"cell": {"a": 5.029, "b": 12.761, "c": 10.31, "beta": 93.26}, "sites": [["N", "4f", 0.2572, 0.1177, 0.2383], ["H", "2e", 0.0278, 0.25, 0.8368], ["H", "2e", 0.8882, 0.25, 0.676], ["H", "4f", 0.032, 0.1454, 0.0681], ["H", "4f", 0.1807, 0.5794, 0.4489], ["H", "4f", 0.2697, 0.0058, 0.9055], ["H", "4f", 0.2883, 0.1546, 0.6037], ["H", "4f", 0.4174, 0.1485, 0.7672], ["H", "4f", 0.4604, 0.079, 0.41], ["Zn", "2e", 0.4751, 0.25, 0.2182], ["C", "2e", 0.0767, 0.25, 0.7347], ["C", "4f", 0.0583, 0.094, 0.1515], ["C", "4f", 0.0694, 0.0555, 0.7251], ["C", "4f", 0.1089, 0.5092, 0.8333], ["C", "4f", 0.1412, 0.5306, 0.3638], ["C", "4f", 0.2341, 0.151, 0.7051], ["C", "4f", 0.2969, 0.056, 0.343], ["Cl", "2e", 0.5574, 0.25, 0.007], ["Cl", "2e", 0.7689, 0.25, 0.3899]], "relaxed_in": "r²SCAN+rVV10", "starting_structure": "a measured one from the Crystallography Open Database"}, "values": {"sites": {"N": {"Vzz_1e21_V_per_m2": -5.78, "asymmetry": 0.04, "isotope": "14N", "quadrupole_coupling_size_MHz": 2.86, "highest_NQR_line_MHz": 2.17}, "H1": {"Vzz_1e21_V_per_m2": 2.7, "asymmetry": 0.05, "isotope": "2H", "quadrupole_coupling_size_MHz": 0.187, "highest_NQR_line_MHz": 0.142}, "H2": {"Vzz_1e21_V_per_m2": 2.68, "asymmetry": 0.05, "isotope": "2H", "quadrupole_coupling_size_MHz": 0.185, "highest_NQR_line_MHz": 0.141}, "H3": {"Vzz_1e21_V_per_m2": 2.77, "asymmetry": 0.08, "isotope": "2H", "quadrupole_coupling_size_MHz": 0.192, "highest_NQR_line_MHz": 0.148}, "H4": {"Vzz_1e21_V_per_m2": 2.76, "asymmetry": 0.08, "isotope": "2H", "quadrupole_coupling_size_MHz": 0.191, "highest_NQR_line_MHz": 0.147}, "H5": {"Vzz_1e21_V_per_m2": 2.86, "asymmetry": 0.06, "isotope": "2H", "quadrupole_coupling_size_MHz": 0.198, "highest_NQR_line_MHz": 0.151}, "H6": {"Vzz_1e21_V_per_m2": 2.7, "asymmetry": 0.03, "isotope": "2H", "quadrupole_coupling_size_MHz": 0.187, "highest_NQR_line_MHz": 0.141}, "H7": {"Vzz_1e21_V_per_m2": 2.7, "asymmetry": 0.04, "isotope": "2H", "quadrupole_coupling_size_MHz": 0.187, "highest_NQR_line_MHz": 0.142}, "H8": {"Vzz_1e21_V_per_m2": 2.79, "asymmetry": 0.07, "isotope": "2H", "quadrupole_coupling_size_MHz": 0.193, "highest_NQR_line_MHz": 0.148}, "Zn": {"Vzz_1e21_V_per_m2": 3.55, "asymmetry": 0.27, "isotope": "67Zn", "quadrupole_coupling_size_MHz": 10.5, "highest_NQR_line_MHz": 3.09}, "C1": {"Vzz_1e21_V_per_m2": -1.03, "asymmetry": 0.92}, "C2": {"Vzz_1e21_V_per_m2": 3.18, "asymmetry": 0.84}, "C3": {"Vzz_1e21_V_per_m2": 4.15, "asymmetry": 0.1}, "C4": {"Vzz_1e21_V_per_m2": 2.76, "asymmetry": 0.09}, "C5": {"Vzz_1e21_V_per_m2": 2.83, "asymmetry": 0.02}, "C6": {"Vzz_1e21_V_per_m2": -0.89, "asymmetry": 0.59}, "C7": {"Vzz_1e21_V_per_m2": 2.95, "asymmetry": 0.88}, "Cl1": {"Vzz_1e21_V_per_m2": 10.7, "asymmetry": 0.05, "Vzz_axis": "towards a neighbouring Zn", "isotope": "35Cl", "quadrupole_coupling_size_MHz": 21.2, "highest_NQR_line_MHz": 10.6}, "Cl2": {"Vzz_1e21_V_per_m2": 11.0, "asymmetry": 0.05, "Vzz_axis": "towards a neighbouring Zn", "isotope": "35Cl", "quadrupole_coupling_size_MHz": 21.7, "highest_NQR_line_MHz": 10.8}}}, "ground_state": {"method": "r²SCAN+rVV10", "program": "dft", "energy_above_hull_meV_per_atom": 150, "magnetic_order": "none"}, "notes_on_the_results": {"notes": ["By Löwdin's projections, Cl1's p orbital along the axis of Vzz holds 1.81 electrons, and the two across it 1.96 each on average; Cl2's p orbital along the axis of Vzz holds 1.81 electrons, and the two across it 1.96 each on average. These counts move charge from anions to cations, so they compare only between sites with like neighbours, and to about 0.03 electron. In our tests an imbalance of under 0.2 electron followed the gradient poorly.", "Where the asymmetry is near 1, Vzz's sign and axis say little.", "The remaining notes are on the crystal's structure and ground state.", "Its volume ends 7% smaller than in the measured structure from which it began. The calculation leaves out thermal and zero-point expansion."]}, "run_times": {"this_property": ["r²SCAN+rVV10 single point with electric field gradients (64 atoms, 64 k-points): 26 s on 16 vCPUs (AMD EPYC).", "r²SCAN+rVV10 single point (64 atoms, 64 k-points): 43 s on 16 vCPUs (AMD EPYC).", "Together these used 18 vCPU-minutes."]}}